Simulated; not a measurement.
{"formula": "Li2ZrF6", "space_group": "P-31m", "property": "the optical frequencies, with the atoms that move in each", "method": {"name": "lattice dynamics at Γ, starting from the crystal as relaxed in revPBE", "program": "our DFT code", "run_in": "revPBE", "as_run": ["Our DFT code calculated the vibrations at Γ by perturbation theory in revPBE, for the relaxed crystal."], "in_general": "The harmonic frequencies at the zone centre of the primitive cell are calculated in the ground state's own method and magnetic order, for a metal or an insulator. They leave out the longitudinal shift, anharmonicity and the rest of the zone, so they can't show that a crystal is stable. Against 15 or more crystals' measurements, r²SCAN's and HSE06's highest frequency was typically 2 or 3% off, more if soft. Our DFT code gives the force constants, or VASP the forces on displaced atoms, from which our own scripts take them. The scripts impose the crystal's symmetry and the acoustic sum rule, and find the modes."}, "notes": ["Our DFT code calculated the vibrations at Γ by perturbation theory in revPBE, for the relaxed crystal."], "structure": {"cell": {"a": 5.164, "c": 4.765}, "sites": [["Li", "2c", "1/3", "2/3", 0], ["Zr", "1b", 0, 0, 0.5], ["F", "6k", 0.3206, 0, 0.2475]], "relaxed_in": "revPBE", "starting_structure": "a measured one from the Crystallography Open Database"}, "values": {"lowest_optical_vibration_at_Γ_in_cm⁻¹": 154, "highest_vibration_at_Γ_without_the_longitudinal_shift_in_cm⁻¹": 541}, "notes_on_the_results": {"notes": ["Optical vibrations at Γ in cm⁻¹, each with the element that has the largest share of its kinetic energy: 154 (52% Li), 156 (×2, 100% F), 167 (61% F), 177 (×2, 70% F), 189 (52% F), 199 (×2, 60% F), 226 (×2, 98% F), 235 (100% F), 236 (×2, 51% F), 239 (65% Li), 289 (100% F), 295 (×2, 83% Li), 411 (×2, 68% F), 444 (×2, 85% F), 458 (54% F), 541 (100% F). In a polar crystal these are the transverse frequencies.", "Each element's frequency in cm⁻¹, if one of its atoms moved in every primitive cell, all in step, with the other atoms held, as a root mean square over sites and directions: Li 260, Zr 252 and F 289. The root mean square of all the frequencies at Γ, with the three acoustic ones as zero, is 279 cm⁻¹."]}, "run_times": {"this_calculation": ["Our DFT code, revPBE DFPT Γ-point phonons with their ground state (9 atoms, 96 k-points): 9 s on 4 vCPUs (AMD EPYC)."]}}